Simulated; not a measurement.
{"formula": "Sm3MnGaS7", "space_group": "P6_3", "property": "surface energy and band edges", "of": {"face": "(1 0 -1 1)", "terminations": ["S, with S at 0.20 Å and S at 0.92 Å beneath it as cut", "S, with Sm at 0.38 Å beneath it as cut"]}, "method": {"name": "r²SCAN on a slab", "program": "our DFT code"}, "notes": ["The cut isn't flat, but goes round some atoms.", "The slab's two sides differ, so its energy and stress are their means, and any pair of numbers is in the order of the terminations.", "The slab is bare and stoichiometric. A learned potential (PET-OMat) chose its cut.", "The remaining notes are on the crystal's structure and ground state.", "Sm is calculated as trivalent, with its 4f electrons held in the core, so their moment and levels are left out. Its PAW file is pslibrary's, regenerated with an added f projector that was set by agreement with VASP.", "Sm's empty 4f level may really lie below the conduction band, and narrow the gap.", "r²SCAN can choose the wrong magnetic order, or give one to a crystal that really has none."], "caution": "Some of these results are doubtful; see the notes after them.", "structure": {"cell": {"a": 9.863, "c": 6.159}, "sites": [["Sm", "6c", 0.1511, 0.3781, 0], ["Mn", "2a", 0, 0, 0.31], ["Ga", "2b", "1/3", "2/3", 0.4223], ["S", "2b", "1/3", "2/3", 0.7868], ["S", "6c", 0.1, 0.2398, 0.5751], ["S", "6c", 0.0928, 0.5728, 0.2692]], "relaxed_in": "r²SCAN", "starting_structure": "a calculated one from the Materials Project", "slab": {"atoms": 120, "thickness_A": 25.0, "surface_cell": {"a": 9.86, "b": 11.63, "gamma": 64.9}}}, "values": {"mean_surface_energy_J_per_m2": null, "ionisation_energy_eV": null, "electron_affinity_eV": null}, "ground_state": {"method": "r²SCAN", "program": "our DFT code", "energy_above_hull_meV_per_atom": 0, "magnetic_order_without_4f_moments": "antiferromagnetic"}, "notes_on_the_results": {"notes": ["As cut, the slab has an electric field inside, from a polar cut or from charge that passes between its sides, and it wasn't relaxed. Another termination of this face needn't have one. Such a field tilts a slab's levels, and makes its energy depend on its thickness. So its figures are unreliable, and none is given as a value.", "The cut breaks 9.6 Sm–S (2.81 to 3.03 Å), 2.9 Mn–S (2.63 Å) and 1.0 Ga–S (2.24 Å) bonds per nm², besides 1.9 Sm–Mn (3.45 Å), 1.9 Sm–S (3.74 Å) and 1.0 Mn–Mn (3.08 Å) contacts, for the two new faces together.", "The remaining notes are on the crystal's structure and ground state.", "Without a U, the gap in r²SCAN of a compound with moments on an open d shell can be several times too narrow."], "on_the_method": {"known_error": "None applies, since it gives no value."}}, "run_times": {"this_property": ["The learned potential PET-OMat, first guess at the structure, which DFT may not use (24 atoms): 10 s on 4 vCPUs (AMD EPYC).", "The learned potential PET-OMat, screening and relaxations of candidate slabs, 6 runs: from 53 s (at most 96 atoms, 1 face) to 4.7 min (at most 96 atoms, 13 faces) on 16 vCPUs, summing to 13 min.", "Our DFT code, r²SCAN single point, 18 runs (spin-polarised): from 14 s (24 atoms, 36 k-points) to 5.6 min (120 atoms, 6 k-points, cell with vacuum) on 16 vCPUs, summing to 41 min.", "Our DFT code, r²SCAN single point, 2 runs (120 atoms, 30 k-points, spin-polarised, cell with vacuum): 12 to 16 min each on 32 vCPUs (AMD EPYC).", "Our DFT code, r²SCAN relaxation in a fixed cell, 4 runs (spin-polarised, cell with vacuum): from 78 s (48 atoms, 6 k-points, 5 steps) to 2.7 min (120 atoms, 3 k-points, 5 steps) on 16 vCPUs (AMD EPYC), summing to 8.3 min.", "Our DFT code, r²SCAN single point with band energies, 3 runs (spin-polarised): from 16 s (24 atoms, 36 k-points, bands at 1 k-point) to 9.2 min (120 atoms, 8 k-points, bands at 17 k-points, cell with vacuum) on 16 vCPUs (AMD EPYC), summing to 14 min.", "Our DFT code, HSE06 single point with band energies (24 atoms, 36 k-points, bands at 2 k-points, spin-polarised): 7.6 min on 32 vCPUs (AMD EPYC).", "Our DFT code, HSE06 single point, unfinished (48 atoms, 4 k-points, spin-polarised, cell with vacuum): 15 h on 16 vCPUs (AMD EPYC).", "Our DFT code, HSE06 single point (72 atoms, 2 k-points, spin-polarised, cell with vacuum): 70 min on 32 vCPUs (Intel Xeon).", "Together these used 317 vCPU-hours.", "These runs were for 6 cuts of its faces together."]}}